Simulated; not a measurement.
{"formula": "YNi2Al3", "space_group": "P6/mmm", "property": "plasma frequency and Fermi velocity", "method": {"name": "r²SCAN", "program": "The DFT code and BoltzTraP2 26.3.1", "known_error": "In our tests on 28 metals, its plasma frequencies missed the measured ones by 13% in the median and were mostly too high, most of all in the magnets Fe and FeSn, at 1.7 and 2.6 times the measured."}, "notes": ["BoltzTraP2 interpolated the bands from 189 irreducible k-points. The sums over the Fermi surface are at 300 K, without spin–orbit coupling. The plasma frequency is Drude's, unscreened. All electrons are taken to have one mean free path λ, which isn't calculated. Correlations that make electrons heavier are left out.", "The remaining notes are on the crystal's structure and ground state.", "A crystal with this formula and space group has been made, but this one began from another, predicted structure, and needn't have the same arrangement of atoms."], "caution": "The crystal's structure or ground state is in some doubt; see the notes after the results.", "values": {"plasma_frequency_eV": 4.69, "rms_fermi_velocity_1e5_m_per_s": 5.27, "resistivity_times_mean_free_path_1e-16_ohm_m2": 12.8, "lowest_plasma_frequency_eV": 4.39, "highest_plasma_frequency_eV": 5.24, "resistivity_times_mean_free_path_along_best_axis_1e-16_ohm_m2": 11.9, "resistivity_times_mean_free_path_along_worst_axis_1e-16_ohm_m2": 13.3}, "structure": {"cell": {"a": 5.232, "c": 3.968}, "sites": [["Y", "1a", 0, 0, 0], ["Ni", "2c", "1/3", "2/3", 0], ["Al", "3g", 0.5, 0, 0.5]], "relaxed_in": "r²SCAN", "starting_structure": "a calculated one from the Alexandria database"}, "ground_state": {"method": "r²SCAN", "program": "dft", "energy_above_hull_meV_per_atom": 25, "magnetic_order": "none"}, "notes_on_the_results": {"notes": ["The plasma frequency is 4.39 eV in the ab plane and 5.24 along c, with a root mean square of 4.69. On their own k-mesh, these sums have 0.47 states per eV and atom at the Fermi level.", "The resistivity times λ is 13.3 × 10⁻¹⁶ Ω m² in the ab plane and 11.9 along c, with a harmonic mean of 12.8.", "The remaining notes are on the crystal's structure and ground state.", "The crystal lies 25 meV per atom above another structure of this formula, one from the Materials Project in space group P6/mmm too but with its atoms arranged differently."]}, "run_times": {"this_property": ["r²SCAN single point with band energies, 3 runs (6 atoms, 640 k-points): from 7 s (bands at 84 k-points) to 16 s (bands at 320 k-points) on 4 vCPUs (AMD EPYC), summing to 31 s.", "BoltzTraP2, band interpolation and Boltzmann transport, 2 runs (6 atoms, 5 bands): 10 s (84 irreducible k-points) and 12 s (189 irreducible k-points) on 4 vCPUs (AMD EPYC).", "Together these used 3.5 vCPU-minutes."]}}